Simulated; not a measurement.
{"formula": "DyCuAl", "space_group": "P-62m", "property": "electron–phonon coupling and superconductivity", "method": {"name": "Harmonic phonons and their coupling to the electrons by linear response in r²SCAN, without spin–orbit coupling, and then the isotropic Eliashberg equations, with an assumed μ* of 0.13, the conventional value (arXiv:cond-mat/9604124), which we take at the phonons' root mean square energy", "program": "our DFT code", "known_error": "In our tests on 39 superconductors it gave 0.3 to 5.5 times the measured transition temperature, and typically 1.3 times, on 20 its λ was typically 1.5 times the value inferred from experiment, and a few metals that hardly superconduct, or don't, got transitions of up to 12 K, but no crystal in those tests has 4f moments."}, "notes": ["The mesh of phonons stands for a supercell 12 Å wide. The electrons' smearing of 0.4 eV, with which the phonons were calculated, can hide a weak charge-density wave. For the sums over the Fermi surface, the phonons and their coupling were interpolated onto a much denser mesh.", "The 4f moments of Dy, which would break the pairs and could remove any transition, are left out.", "Our own script gets the gap at 0 K, which is Δ and not 2Δ, from the isotropic transition by Mitrović's fit, the coherence length from that gap, and the penetration depth from λ and the plasma energy, as means over directions for a crystal without defects.", "The remaining notes are on the crystal's structure and ground state.", "Dy is calculated as trivalent, with its 4f electrons held in the core, so their moment and levels are left out. Its PAW file is pslibrary's, regenerated with an added f projector that was set by agreement with VASP."], "caution": "Some of these results are doubtful; see the notes after them.", "structure": {"cell": {"a": 7.006, "c": 3.978}, "sites": [["Dy", "3f", 0.4156, 0, 0], ["Cu", "1a", 0, 0, 0], ["Cu", "2d", "1/3", "2/3", 0.5], ["Al", "3g", 0.7664, 0, 0.5]], "relaxed_in": "r²SCAN", "starting_structure": "a calculated one from the Materials Project"}, "values": {"electron_phonon_coupling_lambda": 0.44, "lambda_by_the_element_that_moves": {"Dy": 0.23, "Cu": 0.12, "Al": 0.09}, "three_lowest_branches_share_of_lambda_percent": 26, "most_strongly_coupled_share_of_the_zone_that_gives_half_of_lambda_percent": 44, "superconducting_temperature_without_4f_moments_K": 0.49, "superconducting_temperature_at_other_mu_star_without_4f_moments_K": {"0.10": 0.99, "0.16": 0.21}, "superconducting_temperature_anisotropic_without_4f_moments_K": 0.58, "superconducting_temperature_by_mcmillans_formula_without_4f_moments_K": 0.58, "superconducting_temperature_by_allen_and_dynes_formula_without_4f_moments_K": 0.59, "superconducting_gap_without_4f_moments_meV": 0.075, "london_penetration_depth_without_4f_moments_nm": 62, "coherence_length_without_4f_moments_nm": 810, "sommerfeld_coefficient_with_phonon_enhancement_mJ_per_K2_per_mol_of_formula_units": 6.2, "states_of_both_spins_at_fermi_level_per_eV_per_atom": 0.61, "plasma_energy_eV": 3.8, "root_mean_square_fermi_speed_1e6_m_per_s": 0.42, "coupling_weighted_logarithmic_mean_phonon_energy_meV": 14, "coupling_weighted_root_mean_square_phonon_energy_meV": 18, "lambda_times_mean_square_phonon_energy_meV2": 140, "phonon_energy_below_which_half_of_lambda_lies_meV": 12, "highest_phonon_energy_meV": 39}, "ground_state": {"method": "r²SCAN", "program": "our DFT code", "energy_above_hull_meV_per_atom": 0, "magnetic_order_without_4f_moments": "none"}, "notes_on_the_results": {"notes": ["The anisotropic transition temperature is from equations that let the gap vary over the Fermi surface, and follow the density of states away from the Fermi level. At a quarter of that temperature, the middle 90% of the states at the Fermi level have gaps of 0.066 to 0.107 meV, a spread of 48% of their mean. With a transition under 1 K, that spread is unsure, and isn't among the values.", "With an eighth of the points on the mesh for the Fermi surface, λ comes out within 1%, and the transition within 0.1 K. The full mesh's density of states is within 3% of the converged one. The phonons' own mesh wasn't refined. At q = (0, 0, 0.5) and q = (0.5, 0, 0.5) in the reciprocal axes of the cell that is given, where a distortion would double the primitive cell, the phonons are merely interpolated, so an instability there could be missed.", "The remaining notes are on the crystal's structure and ground state.", "Learned potentials relaxed some other structures of this formula and put them higher, and DFT didn't calculate them, so one may still be lower."]}, "run_times": {"this_property": ["Our DFT code, r²SCAN single point, 2 runs (9 atoms): 9 s (96 k-points) and 14 s (588 k-points) on 4 vCPUs (Intel Xeon).", "Our DFT code, r²SCAN relaxation (9 atoms, 270 k-points, 6 steps): 22 s on 4 vCPUs (Intel Xeon).", "Our DFT code, r²SCAN DFPT electron–phonon coupling with its ground state, Boltzmann resistivity and Eliashberg equations (9 atoms, 324 k-points, 12-point q-mesh, 6,144-point fine k- and q-mesh): 7.5 min on 60 vCPUs (Intel Xeon).", "Together these used 7.5 vCPU-hours."]}}